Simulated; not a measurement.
{"formula": "ZrSnF6", "space_group": "Cmme", "property": "one free layer's structure and bands, and the energy to peel it off the crystal", "method": {"name": "r²SCAN+rVV10, with HSE06 for the gap that is marked so", "program": "dft", "known_error": "In our tests its exfoliation energies lay within the wide scatter of measurements for three crystals and 35% under the one measurement for a fourth, the gaps of 11 monolayers were on average a fifth narrower than tunnelling spectra give on a substrate (which itself narrows them), and the ionisation energies of three dichalcogenides were within 0.15 eV of the usual values on a substrate, so that with the narrow gaps their affinities came out 0.4 to 0.6 eV too large, while wide-gap BN's ionisation energy was 1.5 eV too small. Those tests were all without HSE06."}, "notes": ["Energies are for each Å² that the layer has in the crystal.", "Here k is in the reciprocal vectors of the layer's cell.", "The layer's other figures leave out spin–orbit coupling.", "The layer was relaxed with about 14 Å of vacuum between its images, keeping its symmetry, and wasn't tested for distortions or unstable vibrations. Its cell is converged to about 0.3% by its stress, with any steps made between relaxations in fixed cells.", "The space group and the ground state are the bulk crystal's, as are the sizes of the errors in the later notes, though their warnings about the method hold for the layer too.", "The remaining notes are on the crystal's structure and ground state.", "The gap of a halide in r²SCAN+rVV10 is typically 25 to 35% too narrow, by our tests."], "caution": "Some of these results are doubtful; see the notes after them.", "values": {"exfoliation_energy_meV_per_Å2": 23.8, "exfoliation_energy_meV_per_atom": 63, "exfoliation_energy_without_relaxing_the_layer_meV_per_Å2": 42.3, "layer_band_gap_eV": 5.18, "layer_gap_is_direct": null, "layer_least_direct_gap_eV": 5.19, "layer_least_direct_gap_at": "k = (0.5, −0.5)", "layer_band_gap_hse06_eV": 6.14, "layer_band_gap_with_spin_orbit_eV": 5.17, "layer_ionisation_energy_eV": 6.94, "layer_electron_affinity_eV": 1.77, "layer_magnetic_order": "none", "layer_thickness_between_outermost_nuclei_Å": 5.18, "layer_strain_when_freed_percent": {"least": -7.3, "greatest": -2.5}, "layer_spacing_in_the_crystal_Å": 5.23, "shortest_contact_between_layers_Å": 2.77}, "structure": {"free_layer": {"layer_group_in_its_standard_setting": "cmme", "cell": {"a": 6.396, "b": 6.396, "gamma": 111.51}, "columns": ["element", "x", "y", "height_Å"], "atoms": [["Zr", 0.25, 0.25, 0.0], ["Zr", 0.75, 0.75, 0.0], ["Sn", 0.75, 0.25, -2.588], ["Sn", 0.25, 0.75, 2.588], ["F", 0.054, 0.3056, -1.516], ["F", 0.446, 0.1944, -1.516], ["F", 0.6944, 0.946, -1.516], ["F", 0.8056, 0.554, -1.516], ["F", 0.0864, 0.9136, -0.733], ["F", 0.4136, 0.5864, -0.733], ["F", 0.5864, 0.4136, 0.733], ["F", 0.9136, 0.0864, 0.733], ["F", 0.1944, 0.446, 1.516], ["F", 0.3056, 0.054, 1.516], ["F", 0.554, 0.8056, 1.516], ["F", 0.946, 0.6944, 1.516]], "relaxed_in": "r²SCAN+rVV10"}, "bulk_crystal": {"cell": {"a": 7.385, "b": 11.405, "c": 5.23}, "sites": [["Zr", "4a", 0.25, 0, 0], ["Sn", "4g", 0, 0.25, 0.4847], ["F", "8m", 0, 0.0626, 0.8222], ["F", "16o", 0.1813, 0.1319, 0.2494]], "relaxed_in": "r²SCAN+rVV10", "starting_structure": "a guess, made by putting other elements into another crystal's structure, and relaxing or resizing it with learned potentials"}}, "ground_state": {"method": "r²SCAN+rVV10", "program": "dft", "energy_above_hull_meV_per_atom": 7, "magnetic_order": "none"}, "notes_on_the_results": {"notes": ["The layer's gap comes out indirect, with its valence top at Γ and its conduction bottom at k = (0.5, −0.5), but by under 0.1 eV, too little for the method to settle.", "In HSE06, by the DFT code, at the same positions and without spin–orbit coupling, the layer's gap is 6.14 eV, direct or nearly so. The crystal's gap in HSE06 is 5.34 eV.", "In the DFT code's r²SCAN+rVV10, the layer's gap is 5.17 eV with spin–orbit coupling and 5.18 eV without.", "The shortest contact between the crystal's layers is Sn–F, which may be partly a chemical bond, unlike those in the van der Waals crystals of our tests.", "The remaining notes are on the crystal's structure and ground state.", "The crystal lies 7 meV per atom above another structure of this formula, a measured one (COD 1567866) in space group P2/c."]}, "run_times": {"this_property": ["r²SCAN+rVV10 single point, 6 runs (16 atoms): from 10 s (9 k-points, cell with vacuum) to 16 s (16 k-points, cell with vacuum) on 4 vCPUs (AMD EPYC), summing to 76 s.", "r²SCAN+rVV10 single point, 7 runs (16 atoms, 96 k-points): 6 to 10 s each on 16 vCPUs (AMD EPYC), summing to 55 s.", "r²SCAN+rVV10 relaxation in a fixed cell, 10 runs (16 atoms, 16 k-points, cell with vacuum): from 8 s (4 steps) to 13 s (6 steps) on 16 vCPUs (AMD EPYC), summing to 1.7 min.", "r²SCAN+rVV10 single point with band energies, 2 runs (16 atoms, 16 k-points, bands at 34 k-points, cell with vacuum): 11 to 15 s each on 16 vCPUs (AMD EPYC).", "r²SCAN+rVV10 single point with band energies, 2 runs (16 atoms, 16 k-points, bands at 8 k-points, cell with vacuum): 13 to 15 s each on 4 vCPUs (AMD EPYC).", "HSE06 single point with band energies, 2 runs (16 atoms): 16 s (36 k-points, bands at 6 k-points) and 20 s (9 k-points, bands at 3 k-points, cell with vacuum) on 16 vCPUs (AMD EPYC).", "r²SCAN+rVV10+SOC single point with band energies (16 atoms, 9 k-points, bands at 10 k-points, cell with vacuum): 15 s on 16 vCPUs (AMD EPYC).", "Together these used 70 vCPU-minutes."]}}